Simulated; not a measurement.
{"fragment": "H", "formula": "H", "covered_by": "C6H6*, 2 in the cell, or 1.1 a nm²", "abbreviations": {"C6H6": "benzene, C6H6"}, "face": "Mo(110)", "about": "Part of a network of reactions for the thermal atomic layer deposition of Mo on itself. The slab was cut from the crystal at rev-vdW-DF2's lattice (a = 3.149 Å), and is 6.7 Å thick, with its lowest 50% of atoms held. In rev-vdW-DF2's tests of this slab with Cl, CO and an adatom, a finer k-mesh than the energies' moved an energy of adsorption by up to 0.03 eV (1.5%), a wider cell (where the site was the same) by 0.02 eV (0.8%), and more held layers by 0.02 eV (0.9%), where the percentages are of those energies' mean size. ", "method": "Plane-wave PAW DFT in our DFT code. rev-vdW-DF2 made the structures and vibrations, from starts that learned potentials proposed, and r²SCAN+rVV10, optB88-vdW and RPBE are single points on those structures. optB88-vdW is close kin to rev-vdW-DF2, so their agreement shows little. RPBE has no dispersion, so it binds large fragments too weakly, to the slab and to each other. A star marks what is adsorbed. Energies are electronic, with no zero-point energy unless they say so. PET-MAD ran with D3 dispersion. The slab is Mo100, with its lowest 50 atoms held, in a cell of 1.75 nm² by 22.5 Å, with a dipole correction. Its k-mesh is 2×2 shifted for structures and 3×3 for energies, which are extrapolated from a Gaussian smearing of 0.2 eV. Each energy had a search for lower electronic states. rev-vdW-DF2's also tested for a magnet, and the other methods have spin only where it found one. In a bond or a structure the slab's atoms are marked (s) and the layer's (l), and z is from the slab's highest atom under the layer alone. Atoms count as bonded within 1.22 times the sum of their covalent radii plus 0.1 Å, and hollows of different stacking aren't told apart. Wavenumbers are with the slab held still, so by the reduced mass the stretch of a bond to one of its atoms is too low, by up to about half where that atom is much the lighter. The layer is held still too, so the stretch of a heavy atom's bond to one of its light atoms can be several times too low. The layer's copies are spectators, and whatever the equation names is added to them. Every structure has that same count, which stay whole on the slab but are arranged anew, and its energy is taken against the layer alone, as its own search arranged it, which needn't be the lowest way. What is added can squeeze the spectators into the rest of a small cell, which can cost more than on a wide face at this coverage. Only a metal atom that is added, bare or in a complex, may bond to spectators, and not if one of its ligands is their like. Any other bond to one counts as another species, and so as another step. Whether such a layer would form, or last at a process's temperature, isn't tested here.", "the_layer_alone_in_rev-vdW-DF2": {"copies_by_their_bonds": {"C to 1 Mo (×3); C to 2 Mo (×2); C to 3 Mo": 2}}, "known_errors": ["Against 9 binding energies of H, O and small molecules on Ru, Rh and Ir, derived from measurements, the mean absolute error was 0.33 eV (29% of the mean size) in rev-vdW-DF2, 0.49 (43%) in r²SCAN+rVV10, 0.33 (29%) in optB88-vdW and 0.29 (25%) in RPBE. In rev-vdW-DF2, all of them were too strong. RPBE's error is mostly that of NH₃ and two alkanes, which it binds too weakly or not at all. In rev-vdW-DF2, 7 differences between them of over 0.2 eV (0.61 on average) were 25% off, and 100% had the right sign. So rev-vdW-DF2 missed our pass mark (0.2 eV and 25%, with differences under 50% off and 85% right in sign). Trends between faces are barely tested. No measured case had a halogen, a precursor or a large ligand, or was on Mo or a compound.", "That check is of clean faces. Among spectators only two values were checked, water's binding among O on Ru and CO's barrier to burning among O on Rh (with 0.44 of a layer, against the measured 0.5), and the mean absolute error was 0.18 eV (20% of the mean size) in rev-vdW-DF2, 0.33 (37%) in r²SCAN+rVV10, 0.18 (21%) in optB88-vdW and 0.27 (30%) in RPBE. These are too few for a pass.", "A lower arrangement may exist. A fragment that is no step's reactant has seldom had such a start.", "Of 161 random states and tops on covered faces, a search twice as long from another seed found one lower by over 0.1 eV for 29 (18%), by 1.12 eV at most, and only a higher one for 25. It found one for 1 of the 2 that had none.", "In 14 random cases with no spin in the narrower cells, VASP's r²SCAN+rVV10 gave the saddles' heights over their two ends within 0.008 eV of this program's on average (1.0% of their mean size), and 0.04 eV at worst."], "search": "The learned potential PET-MAD relaxed 56 starts, and then 32 changes to the lowest. Another learned potential relaxed the lowest again. DFT relaxed 4 of the proposed structures.", "reaction": "0.5 H2(g) → H*", "its_energy_eV": {"covered": {"rev-vdW-DF2": -0.73, "r²SCAN+rVV10": -0.83, "optB88-vdW": -0.69, "RPBE": -0.59, "range": "0.24 eV, 34% of their mean size (0.14 eV without RPBE)", "signs": "agree"}, "clean": {"rev-vdW-DF2": -0.7, "r²SCAN+rVV10": -0.81, "optB88-vdW": -0.67, "RPBE": -0.58}}, "rise_from_the_clean_face_eV": {"rev-vdW-DF2": -0.02, "r²SCAN+rVV10": -0.02, "optB88-vdW": -0.02, "RPBE": -0.01, "range": "0.01 eV, of values near zero (0.00 eV without RPBE)", "signs": "too near zero to tell"}, "in_rev-vdW-DF2": {"bonded": "H to 3 Mo", "bonded_on_the_clean_face": "H to 3 Mo", "bonds_to_the_slab_Å": {"H1–Mo(s)": [1.94, 2.04, 2.05]}, "bader_charge_e": -0.47, "work_function_eV": {"the_layer_alone": 4.02, "with_it": 4.02}, "wavenumbers_cm-1": "758 797 1132", "to_the_nearest_spectators_Å": ["H1–H(l) 2.70", "H1–H(l) 4.62"], "structure_Å": "H1 0.00 0.00 1.01; Mo(s) -0.32 -1.67 -0.13; Mo(s) -1.29 0.91 -0.13; Mo(s) 1.46 0.89 -0.11; H(l) -2.23 0.35 2.48; H(l) 0.79 -4.41 2.14"}, "notes": ["Some of the clean face's values are from a cell of another width."], "run_times": ["a search for a fragment's layers with the learned potential PET-MAD (172 atoms): 2,164 s on 16 vCPUs (Intel Xeon).", "anneals by molecular dynamics, and relaxations with a learned potential, and not DFT (124 atoms): 101 s on one shared H100.", "relaxations with a learned potential, and not DFT, 2 runs (124 to 125 atoms): 2 s each on one shared H100.", "rev-vdW-DF2 relaxation of a slab in our DFT code, 8 runs (124 to 125 atoms): 256 to 910 s each on 16 vCPUs (AMD EPYC, Intel Xeon).", "rev-vdW-DF2 single point on a slab in our DFT code, with a search for lower electronic states, 4 runs (124 to 125 atoms): 50 to 498 s each on 16 vCPUs (AMD EPYC).", "a search for a fragment's poses with the learned potential PET-MAD (101 atoms): 42 s on 16 vCPUs (AMD EPYC).", "a search for a fragment's poses among spectators with the learned potential PET-MAD (125 atoms): 191 s on 16 vCPUs (Intel Xeon).", "r²SCAN+rVV10 single point on a slab in our DFT code, with a search for lower electronic states, 2 runs (124 to 125 atoms): 236 to 382 s each on 16 vCPUs (AMD EPYC, Intel Xeon).", "optB88-vdW single point on a slab in our DFT code, with a search for lower electronic states, 2 runs (124 to 125 atoms): 100 to 259 s each on 16 vCPUs (AMD EPYC, Intel Xeon).", "RPBE single point on a slab in our DFT code, with a search for lower electronic states, 2 runs (124 to 125 atoms): 72 to 144 s each on 16 vCPUs (AMD EPYC, Intel Xeon).", "rev-vdW-DF2 force constants of an adsorbate by finite differences in our DFT code (125 atoms): 830 s on 16 vCPUs (Intel Xeon)."]}